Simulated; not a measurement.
{"formula": "Ba2CeNbO6", "space_group": "C2/m", "property": "a calculation that gave no result", "of": {"calculation": "magnetocrystalline anisotropy", "settings": {"functional": "r2SCAN", "self-consistent": false}}, "method": {"name": "magnetocrystalline anisotropy, for the crystal as relaxed in r²SCAN+U (U = 1 eV on Ce)", "program": "dft"}, "notes": ["The remaining notes are on the crystal's structure and ground state.", "In our tests on UO₂, CeO₂ and CeF₃, the gap in r²SCAN+U was about 1 to 3 eV too narrow (against the measured gaps in Chen and Kaltsoyannis, J. Phys. Chem. C 126, 11426, 2022; Lukens et al., Chemical Science, 2023; and Itoh et al., Journal of Luminescence, 2009).", "r²SCAN+U can choose the wrong magnetic order, or give one to a crystal that really has none."], "caution": "The crystal's structure or ground state is in some doubt; see the notes after the results.", "structure": {"cell": {"a": 10.5, "b": 6.072, "c": 6.138, "beta": 125.25}, "sites": [["Ba", "4i", 0.2484, 0, 0.7428], ["Ce", "2a", 0, 0, 0], ["Nb", "2d", 0, 0.5, 0.5], ["O", "4i", 0.2718, 0, 0.2048], ["O", "8j", 0.0365, 0.268, 0.3096]], "relaxed_in": "r²SCAN+U (U = 1 eV on Ce)", "starting_structure": "a calculated one from the Materials Project"}, "ground_state": {"method": "r²SCAN+U", "program": "dft", "energy_above_hull_meV_per_atom": 0, "magnetic_order": "ferromagnetic", "kind_of_order_is_decided_in_this_method": false}, "notes_on_the_results": {"notes": ["The anisotropy is not settled, since r²SCAN loses the gap that the crystal has in its ground state; and since the spins' response to spin–orbit coupling could not be solved in second variation. The finest k-mesh has 216 points, with a smearing of 0.1 eV.", "The remaining notes are on the crystal's structure and ground state.", "The magnetic order is undecided, since the lowest states are too close to rank with confidence."]}, "run_times": {"this_calculation": ["r²SCAN single point with force-theorem magnetic anisotropy, stopped by an error (10 atoms, 105 k-points, spin-polarised): 26 s on 16 vCPUs (AMD EPYC).", "r²SCAN single point (10 atoms, 105 k-points, spin-polarised): 38 s on 4 vCPUs (AMD EPYC).", "r²SCAN single point (10 atoms, 6×6×6 k-mesh, spin-polarised): 25 s on 16 vCPUs (AMD EPYC).", "pymatgen, Ewald sums of magnetic dipoles: 2 s on 4 vCPUs (AMD EPYC).", "Together these used 16 vCPU-minutes."]}}